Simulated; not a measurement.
{"formula": "MgFeAl4", "space_group": "Pmma", "property": "relaxed structure and formation energy", "method": {"name": "r²SCAN", "program": "dft", "known_error": "On magnetic metals in our tests, it missed measured formation enthalpies by 0.08 eV per atom and volumes by 2% on average. Its competing phases and elements may have used any of our builds. Put on one zero, their energies agreed within 0.13 meV per atom in nine of ten, but about one magnetic run in fifty ended in another state."}, "notes": ["A learned potential took the relaxation's first steps, and DFT finished it. No distortion of lower symmetry was looked for, except any that an order of spins or orbitals brings, so the crystal may be unstable against one.", "The hull is built from a list of measured and predicted phases of these elements, in the same method. Most of those were relaxed by a learned potential and then loosely by DFT, which in a few left the potential's cell as it was.", "In our tests the cohesive energies of 22 transition metals missed by 0.4 eV per atom on average, and a compound carries its elements' errors in proportion.", "The states at the Fermi level are averaged over about 0.1 eV.", "A label such as Al1 counts that element's sites, in the structure's order.", "The formation energy is relative to hcp Mg, ferromagnetic bcc Fe and fcc Al.", "Our list of phases has no other structure of this formula, so none was compared.", "r²SCAN puts the magnetic metals Cr, Fe and Co too low in energy beside many of their compounds, so one that has been made can seem unstable, most of all where that element is among its competing phases. In our tests, the formation energies of CoSb, Co₂P, Zr₂Co, HfCo₂, FeGe, FeSi and Cr₃Si lay about 0.1 to 0.2 eV per atom above measured ones, but those of Pt's alloys with Cr or Fe (CrPt₃, FePt, FePt₃ and Fe₃Pt) lay about as far below.", "r²SCAN can give a metal moments that are too large, or that the real one lacks, and can choose the wrong order."], "structure": {"cell": {"a": 8.218, "b": 3.367, "c": 6.94}, "sites": [["Mg", "2e", 0.25, 0, 0.4254], ["Fe", "2e", 0.25, 0, 0.8184], ["Al", "2a", 0, 0, 0], ["Al", "2f", 0.25, 0.5, 0.0764], ["Al", "4j", 0.0559, 0.5, 0.6892]], "relaxed_in": "r²SCAN", "before_relaxation": {"source": "a calculated one from the Alexandria database", "space_group": "Pmma", "cell": {"a": 8.325, "b": 3.297, "c": 7.04}, "sites": [["Mg", "2e", 0.25, 0, 0.4314], ["Fe", "2e", 0.25, 0, 0.8206], ["Al", "2a", 0, 0, 0], ["Al", "2f", 0.25, 0.5, 0.0819], ["Al", "4j", 0.0538, 0.5, 0.6886]]}}, "values": {"formation_energy_eV_per_atom": -0.105, "energy_above_hull_meV_per_atom": 57, "cohesive_energy_eV_per_atom": 3.56, "band_gap_eV": 0.0, "states_at_fermi_level_per_eV_per_atom": 0.25, "unenhanced_sommerfeld_coefficient_mJ_per_K2_per_mol_of_atoms": 0.59, "density_g_per_cm3": 3.25, "volume_Å3_per_atom": 16.0, "magnetic_order": "ferromagnetic", "kind_of_order_is_decided_in_this_method": true, "net_moment_μB_per_formula_unit": 0.96, "dimensions_of_bonding": 3, "is_polar": false, "nearest_neighbours_Å": {"Fe–Al": 2.41, "Mg–Fe": 2.73}, "neighbours": {"Mg": "1 Fe at 2.73 Å, 10 Al (6 at 2.95 and 4 at 3.13 Å) and 2 Mg at 3.37 Å", "Fe": "8 Al (2 at 2.41, 2 at 2.46 and 4 at 2.49 Å) and 1 Mg at 2.73 Å", "Al1": "2 Fe at 2.41 Å (180° apart) and 8 Al (4 at 2.71 and 4 at 2.77 Å)", "Al2": "2 Fe at 2.46 Å (86° apart), 6 Al (4 at 2.71 and 2 at 2.99 Å) and 2 Mg at 2.95 Å", "Al3": "2 Fe at 2.49 Å (85° apart), 6 Al at 2.77 to 3.19 Å and 4 Mg (2 at 2.95 and 2 at 3.13 Å)"}, "shortest_distances_of_other_pairs_Å": {"Fe–Fe": 3.37}, "lowest_mixture_of_other_formulas": [{"formula": "Fe4Al13", "space_group": "C2/m", "share_of_atoms": 0.708, "formation_energy_eV_per_atom": -0.221, "structure_is_from": "the Materials Project"}, {"formula": "Mg3Al2", "space_group": "P4_132", "share_of_atoms": 0.26, "formation_energy_eV_per_atom": -0.018, "structure_is_from": "OQMD"}, {"formula": "MgAl2", "space_group": "P6_3/mmc", "share_of_atoms": 0.031, "formation_energy_eV_per_atom": -0.012, "structure_is_from": "the Materials Project"}], "energy_above_that_mixture_meV_per_atom": 57}, "run_times": {"relaxation_and_ground_state": ["The learned potential PET-OMat, first guess at the structure, which DFT may not use (12 atoms): 16 s on 4 vCPUs (AMD EPYC).", "r²SCAN single point, 3 runs (12 atoms): from 9 s (240 k-points, light settings) to 18 s (216 k-points, spin-polarised, light settings) on 4 vCPUs, summing to 38 s.", "r²SCAN single point, 25 runs (spin-polarised): from 4 s (12 atoms, 240 k-points, light settings) to 56 s (48 atoms, 64 k-points, light settings) on 16 vCPUs, summing to 5.6 min.", "r²SCAN relaxation, 8 runs (spin-polarised): from 17 s (12 atoms, 480 k-points, 4 steps) to 49 s (48 atoms, 48 k-points, 7 steps) on 16 vCPUs, summing to 3.8 min.", "r²SCAN single point with band energies (12 atoms, 528 k-points, bands at 226 k-points, spin-polarised): 17 s on 16 vCPUs (AMD EPYC).", "Together these used 2.6 vCPU-hours."]}}